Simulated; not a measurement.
{"formula": "RbMnZrS3", "space_group": "Cmcm", "property": "Bader charges", "method": {"name": "r²SCAN, with Bader's analysis of the density", "program": "our DFT code", "known_error": "In our tests on over 100 crystals, our DFT code's and VASP's mean charges of an element differed by 0.01 e in the median, and by about 0.3 e at most, in perchlorates, where our DFT code's match a calculation with all the electrons."}, "notes": ["A Bader charge is not an oxidation state: in a salt it's usually smaller, and in an alloy it also counts how the atoms share the space.", "Our own script averages the atoms' charges, and gives any maximum of the density on a bond between two like atoms of a non-metal or metalloid to those atoms.", "Electrons between the atoms, as in an electride, count as an atom's unless the density has a maximum there.", "The remaining notes are on the crystal's structure and ground state.", "Without a U, r²SCAN can turn an insulating sulfide or selenide with moments into a metal, as r²SCAN did GaV₄S₈ in our tests, though most such metals had no gap in HSE06 either.", "r²SCAN can give a metal moments that are too large, or that the real one lacks, and can choose the wrong order."], "caution": "The crystal's structure or ground state is in some doubt; see the notes after the results.", "structure": {"cell": {"a": 3.839, "b": 14.856, "c": 9.986}, "sites": [["Rb", "4c", 0, 0.261, 0.25], ["Mn", "4c", 0, 0.538, 0.25], ["Zr", "4a", 0, 0, 0], ["S", "4c", 0, 0.9438, 0.25], ["S", "8f", 0, 0.3826, 0.5493]], "relaxed_in": "r²SCAN", "starting_structure": "a calculated one from the Alexandria database"}, "values": {"mean_charges_e": {"Rb": 0.83, "Mn": 1.02, "Zr": 1.99, "S": -1.28}, "mean_basin_volumes_Å3": {"Rb": 27.2, "Mn": 12.5, "Zr": 13.4, "S": 29.8}}, "ground_state": {"method": "r²SCAN", "program": "our DFT code", "energy_above_hull_meV_per_atom": 16, "magnetic_order": "ferrimagnetic", "kind_of_order_is_decided_in_this_method": false}, "notes_on_the_results": {"notes": ["The remaining notes are on the crystal's structure and ground state.", "The magnetic order is undecided, since the lowest states are too close to rank with confidence."]}, "run_times": {"this_property": ["Our DFT code, r²SCAN single point with Bader charges (12 atoms, 320 k-points, spin-polarised): 49 s on 16 vCPUs (Intel Xeon)."]}}